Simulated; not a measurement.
{"material": "monolayer MoS₂ on ZrTe₂", "family": "contacts to monolayer semiconductors", "design": {"channel": "MoS2", "contact": "ZrTe2", "face": null}, "system": "monolayer MoS₂ on ZrTe₂", "channel": "MoS₂", "contact": "ZrTe₂", "contact_structure": "1T", "contact_face": "(0001)", "method": "One unstrained sheet on a slab of the contact, relaxed in r²SCAN+rVV10 by our DFT code, with 0.1 eV of Gaussian smearing, from a structure that the learned potential PET-MAD had chosen and relaxed. The free sheet's HSE06 band edges, with spin–orbit shifts from r²SCAN in VASP, are placed by the electrostatic potential at the sheet's innermost atoms. The values are the cells' weighted mean.", "check_against_measurements": {"summary": "Against published spectra of 18 monolayers on clean conductors (such as those of Bruix et al.), hole barriers were 0.20 eV off (root mean square, and 0.64 at worst), and the change from one channel to another 0.13 eV off, while three monolayer transistors' electron barriers (Xing et al. and Liu et al.) were 0.16 to 0.63 eV under the calculated ones. The change from one contact to another is much less sure: in those spectra it was 0.23 eV off, no better than predicting no change (0.20), and in devices, mostly of thicker flakes that were calculated as one sheet, it was 0.34 eV off against 0.42, a gain that rests on one laboratory's series, with only 5 of 14 large calculated changes measured at half their size or more. One more measured contact gave no result, as its relaxation didn't settle. A later comparison, with one spectrum each of MoSSe, WSSe, PtTe₂, phosphorene, arsenene and PbI₂ (such as that of Sakano et al.), was worse: their hole barriers were 0.38 eV off (0.73 for phosphorene), and a change of channel 0.41 eV, against 0.73 for predicting none. Beyond those, only the dichalcogenides of Mo and W, PtSe₂, InSe and GaSe were compared. The other properties, the metallic compounds and most of the other contacts weren't.", "properties": {"electron barrier": {"bar": "missed, with an error of 0.23 eV in a change of contact in spectra, against 0.20 for predicting no change, though it met the bar in devices and, over all the spectra, for a change of channel", "least_change_taken_as_resolved": "0.45 eV"}, "hole barrier": {"bar": "missed, with an error of 0.23 eV in a change of contact in spectra, against 0.20 for predicting no change, though it met the bar in devices and, over all the spectra, for a change of channel", "least_change_taken_as_resolved": "0.45 eV"}}, "failed": {"a barrier's change between two contacts, against spectra": "an error in a change of 0.23 eV, against a bar of 0.40 and 0.20 for predicting no change, though it beat that against devices"}}, "limits": "This is an ideal, clean and static contact to an undoped sheet, unlike a metal that is evaporated straight onto one. The free sheet's edges are moved rigidly, which leaves out the contact's screening of the gap and the mixing of their states. Barriers read from transistors can be far lower. Only pure Fe, Co and Ni have spin, and no charge density wave is looked for, though a contact's free top layer can relax into one. The sheet can shift one thin slab's work function by up to about 0.3 eV.", "definitions": "The electron barrier is the sheet's conduction edge less the Fermi level, and the hole barrier the Fermi level less its valence edge. The spacing is between the two facing planes of atoms. The work of separation parts the two without letting either relax.", "free_sheet": {"structure": "2H", "lattice_A": [3.172, 3.172], "ionisation_energy_eV": 6.305, "electron_affinity_eV": 4.228}, "values": {"electron_barrier_eV": 0.816, "hole_barrier_eV": 1.262, "work_function_of_slab_underside_eV": 5.037, "vacuum_level_change_on_adding_sheet_eV": 0.012, "rigid_work_of_separation_J_per_m2": 0.268, "spacing_between_outer_planes_A": 3.492}, "cells": [{"contact_thickness": "2 layers", "contact_strains": [0.0001, 0.0001], "area_A2": 165.59, "weight": 1, "values": {"electron_barrier_eV": 0.816, "hole_barrier_eV": 1.262, "work_function_of_slab_underside_eV": 5.037, "vacuum_level_change_on_adding_sheet_eV": 0.012, "rigid_work_of_separation_J_per_m2": 0.268, "spacing_between_outer_planes_A": 3.492}, "largest_force_eV_per_A": 0.014, "structure_from_learned_potential": {"cell_A": [[-1.586, -13.736, 0.0], [11.103, -8.242, 0.0], [0.0, 0.0, 31.197]], "symbols": ["Mo", "S", "S", "Mo", "S", "S", "Mo", "S", "S", "Mo", "S", "S", "Mo", "S", "S", "Mo", "S", "S", "Mo", "S", "S", "Mo", "S", "S", "Mo", "S", "S", "Mo", "S", "S", "Mo", "S", "S", "Mo", "S", "S", "Mo", "S", "S", "Mo", "S", "S", "Mo", "S", "S", "Mo", "S", "S", "Mo", "S", "S", "Mo", "S", "S", "Mo", "S", "S", "Te", "Te", "Te", "Te", "Te", "Te", "Te", "Te", "Te", "Te", "Te", "Te", "Zr", "Zr", "Zr", "Zr", "Zr", "Zr", "Zr", "Zr", "Zr", "Zr", "Zr", "Zr", "Te", "Te", "Te", "Te", "Te", "Te", "Te", "Te", "Te", "Te", "Te", "Te", "Te", "Te", "Te", "Te", "Te", "Te", "Te", "Te", "Te", "Te", "Te", "Te", "Zr", "Zr", "Zr", "Zr", "Zr", "Zr", "Zr", "Zr", "Zr", "Zr", "Zr", "Zr", "Te", "Te", "Te", "Te", "Te", "Te", "Te", "Te", "Te", "Te", "Te", "Te"], "positions_A": [[3.972, -27.951, 22.589], [3.966, -26.113, 24.138], [3.978, -26.124, 21.028], [2.385, -25.2, 22.575], [2.399, -23.372, 24.138], [2.37, -23.36, 21.027], [0.799, -22.45, 22.606], [0.816, -20.621, 24.168], [0.778, -20.615, 21.06], [8.732, -30.694, 22.634], [8.73, -28.862, 24.197], [8.731, -28.863, 21.091], [7.144, -27.95, 22.633], [7.135, -26.101, 24.167], [7.151, -26.138, 21.059], [5.556, -25.203, 22.586], [5.556, -23.361, 24.127], [5.557, -23.379, 21.014], [3.97, -22.452, 22.567], [3.978, -20.624, 24.128], [3.963, -20.614, 21.015], [2.384, -19.704, 22.587], [2.389, -17.87, 24.139], [2.376, -17.875, 21.028], [0.797, -16.958, 22.589], [0.801, -15.119, 24.131], [0.794, -15.133, 21.019], [10.314, -27.947, 22.632], [10.321, -26.1, 24.168], [10.305, -26.133, 21.06], [8.727, -25.202, 22.605], [8.726, -23.355, 24.137], [8.732, -23.385, 21.027], [7.143, -22.455, 22.567], [7.137, -20.626, 24.128], [7.156, -20.615, 21.016], [5.559, -19.706, 22.568], [5.546, -17.884, 24.139], [5.574, -17.864, 21.028], [3.972, -16.96, 22.575], [3.963, -15.128, 24.132], [3.982, -15.128, 21.019], [2.385, -14.211, 22.568], [2.391, -12.385, 24.132], [2.382, -12.37, 21.02], [0.801, -11.462, 22.59], [0.81, -9.644, 24.17], [0.791, -9.612, 21.062], [10.315, -22.453, 22.575], [10.316, -20.627, 24.14], [10.321, -20.61, 21.03], [8.732, -19.706, 22.589], [8.721, -17.888, 24.169], [8.747, -17.857, 21.062], [7.146, -16.961, 22.607], [7.127, -15.129, 24.169], [7.166, -15.129, 21.061], [0.004, 0.002, 17.46], [-0.786, -6.867, 17.453], [1.602, -3.658, 17.458], [0.8, -10.542, 17.459], [3.191, -7.335, 17.457], [5.558, -4.124, 17.46], [2.386, -14.195, 17.461], [4.77, -10.988, 17.46], [7.145, -7.784, 17.455], [6.343, -14.646, 17.458], [8.733, -11.433, 17.456], [7.924, -18.32, 17.457], [0.272, -15.109, 15.695], [1.068, -8.25, 15.702], [3.443, -5.044, 15.696], [2.656, -11.913, 15.696], [5.034, -8.709, 15.688], [7.403, -5.5, 15.688], [4.232, -15.574, 15.695], [6.62, -12.367, 15.695], [8.998, -9.156, 15.687], [8.197, -16.03, 15.701], [10.584, -12.82, 15.7], [9.787, -19.691, 15.696], [0.535, -12.82, 13.924], [1.328, -5.955, 13.928], [3.707, -2.748, 13.924], [2.911, -9.617, 13.924], [5.291, -6.41, 13.919], [6.087, -16.938, 13.923], [4.501, -13.279, 13.924], [6.881, -10.076, 13.918], [7.675, -20.602, 13.919], [8.468, -13.737, 13.927], [10.848, -10.534, 13.923], [10.052, -17.398, 13.928], [0.0, 0.0, 10.536], [-0.793, -6.868, 10.536], [1.586, -3.663, 10.536], [0.793, -10.531, 10.536], [3.172, -7.326, 10.536], [5.552, -4.121, 10.536], [2.379, -14.194, 10.536], [4.758, -10.989, 10.536], [7.138, -7.784, 10.536], [6.345, -14.652, 10.536], [8.724, -11.447, 10.536], [7.931, -18.315, 10.536], [0.264, -15.11, 8.769], [1.057, -8.242, 8.769], [3.437, -5.037, 8.769], [2.644, -11.905, 8.769], [5.023, -8.7, 8.769], [7.402, -5.495, 8.769], [4.23, -15.568, 8.769], [6.609, -12.363, 8.769], [8.988, -9.158, 8.769], [8.195, -16.026, 8.769], [10.574, -12.821, 8.769], [9.781, -19.689, 8.769], [0.529, -12.821, 7.0], [1.322, -5.952, 7.0], [3.701, -2.747, 7.0], [2.908, -9.616, 7.0], [5.287, -6.41, 7.0], [6.08, -16.942, 7.0], [4.494, -13.279, 7.0], [6.873, -10.073, 7.0], [7.666, -20.605, 7.0], [8.46, -13.736, 7.0], [10.839, -10.531, 7.0], [10.046, -17.4, 7.0]]}, "structure_after_dft": {"cell_A": [[-1.586, -13.736, 0.0], [11.103, -8.242, 0.0], [0.0, 0.0, 31.197]], "symbols": ["Mo", "S", "S", "Mo", "S", "S", "Mo", "S", "S", "Mo", "S", "S", "Mo", "S", "S", "Mo", "S", "S", "Mo", "S", "S", "Mo", "S", "S", "Mo", "S", "S", "Mo", "S", "S", "Mo", "S", "S", "Mo", "S", "S", "Mo", "S", "S", "Mo", "S", "S", "Mo", "S", "S", "Mo", "S", "S", "Mo", "S", "S", "Mo", "S", "S", "Mo", "S", "S", "Te", "Te", "Te", "Te", "Te", "Te", "Te", "Te", "Te", "Te", "Te", "Te", "Zr", "Zr", "Zr", "Zr", "Zr", "Zr", "Zr", "Zr", "Zr", "Zr", "Zr", "Zr", "Te", "Te", "Te", "Te", "Te", "Te", "Te", "Te", "Te", "Te", "Te", "Te", "Te", "Te", "Te", "Te", "Te", "Te", "Te", "Te", "Te", "Te", "Te", "Te", "Zr", "Zr", "Zr", "Zr", "Zr", "Zr", "Zr", "Zr", "Zr", "Zr", "Zr", "Zr", "Te", "Te", "Te", "Te", "Te", "Te", "Te", "Te", "Te", "Te", "Te", "Te"], "positions_A": [[3.974, -27.95, 22.495], [3.966, -26.115, 24.044], [3.982, -26.123, 20.931], [2.389, -25.198, 22.48], [2.403, -23.374, 24.046], [2.372, -23.356, 20.934], [0.802, -22.447, 22.519], [0.819, -20.618, 24.081], [0.775, -20.612, 20.973], [8.734, -30.692, 22.55], [8.731, -28.861, 24.113], [8.732, -28.862, 21.01], [7.144, -27.949, 22.549], [7.134, -26.099, 24.079], [7.151, -26.14, 20.971], [5.558, -25.201, 22.496], [5.558, -23.36, 24.037], [5.558, -23.378, 20.923], [3.973, -22.45, 22.478], [3.98, -20.622, 24.037], [3.962, -20.613, 20.924], [2.384, -19.702, 22.498], [2.39, -17.865, 24.045], [2.374, -17.876, 20.932], [0.796, -16.955, 22.496], [0.804, -15.115, 24.034], [0.793, -15.133, 20.919], [10.315, -27.944, 22.55], [10.322, -26.093, 24.079], [10.301, -26.134, 20.971], [8.727, -25.199, 22.517], [8.729, -23.351, 24.045], [8.73, -23.385, 20.932], [7.144, -22.452, 22.477], [7.139, -20.625, 24.037], [7.156, -20.614, 20.923], [5.56, -19.704, 22.478], [5.546, -17.882, 24.045], [5.575, -17.865, 20.932], [3.972, -16.958, 22.48], [3.963, -15.128, 24.034], [3.983, -15.128, 20.919], [2.387, -14.209, 22.47], [2.395, -12.386, 24.035], [2.384, -12.367, 20.92], [0.804, -11.459, 22.497], [0.816, -9.645, 24.081], [0.792, -9.607, 20.972], [10.316, -22.45, 22.48], [10.321, -20.627, 24.046], [10.321, -20.607, 20.932], [8.734, -19.703, 22.498], [8.722, -17.89, 24.08], [8.751, -17.855, 20.972], [7.148, -16.96, 22.517], [7.124, -15.131, 24.079], [7.17, -15.13, 20.97], [0.005, 0.003, 17.458], [-0.79, -6.867, 17.442], [1.602, -3.654, 17.451], [0.797, -10.546, 17.451], [3.187, -7.335, 17.452], [5.552, -4.12, 17.458], [2.383, -14.194, 17.458], [4.764, -10.992, 17.458], [7.141, -7.783, 17.462], [6.334, -14.645, 17.451], [8.73, -11.432, 17.452], [7.92, -18.32, 17.451], [0.269, -15.103, 15.68], [1.064, -8.247, 15.687], [3.441, -5.04, 15.684], [2.652, -11.908, 15.68], [5.032, -8.705, 15.683], [7.397, -5.496, 15.683], [4.228, -15.569, 15.68], [6.616, -12.359, 15.684], [8.993, -9.148, 15.683], [8.191, -16.025, 15.687], [10.581, -12.813, 15.687], [9.78, -19.687, 15.684], [0.531, -12.818, 13.911], [1.325, -5.954, 13.918], [3.703, -2.748, 13.911], [2.913, -9.617, 13.913], [5.289, -6.413, 13.911], [6.081, -16.941, 13.913], [4.5, -13.278, 13.911], [6.88, -10.072, 13.911], [7.668, -20.602, 13.911], [8.465, -13.734, 13.918], [10.843, -10.528, 13.913], [10.047, -17.398, 13.918], [0.0, 0.0, 10.698], [-0.793, -6.868, 10.698], [1.586, -3.663, 10.698], [0.793, -10.531, 10.698], [3.172, -7.326, 10.698], [5.552, -4.121, 10.698], [2.379, -14.194, 10.698], [4.758, -10.989, 10.698], [7.138, -7.784, 10.698], [6.345, -14.652, 10.698], [8.724, -11.447, 10.698], [7.931, -18.315, 10.698], [0.264, -15.11, 8.931], [1.057, -8.242, 8.931], [3.437, -5.037, 8.931], [2.644, -11.905, 8.931], [5.023, -8.7, 8.931], [7.402, -5.495, 8.931], [4.23, -15.568, 8.931], [6.609, -12.363, 8.931], [8.988, -9.158, 8.931], [8.195, -16.026, 8.931], [10.574, -12.821, 8.931], [9.781, -19.689, 8.931], [0.529, -12.821, 7.156], [1.322, -5.952, 7.156], [3.701, -2.747, 7.156], [2.908, -9.616, 7.156], [5.287, -6.41, 7.156], [6.08, -16.942, 7.156], [4.494, -13.279, 7.156], [6.873, -10.073, 7.156], [7.666, -20.605, 7.156], [8.46, -13.736, 7.156], [10.839, -10.531, 7.156], [10.046, -17.4, 7.156]]}}], "run_times": ["starting structure from the learned potential PET-MAD (129 atoms): 28 s on 16 vCPUs (Intel Xeon).", "r²SCAN+rVV10 relaxation in our DFT code (129 atoms): 652 s on 60 vCPUs (AMD EPYC).", "r²SCAN+rVV10 single point in our DFT code (129 atoms): 186 s on 60 vCPUs (AMD EPYC).", "r²SCAN+rVV10 single points on the whole and its two parts in our DFT code (129 atoms): 145 s on 60 vCPUs (AMD EPYC)."]}